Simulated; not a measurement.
{"formula": "La2CrGa6", "space_group": "Fm-3m", "property": "plasma frequency and Fermi velocity", "method": {"name": "r²SCAN", "program": "The DFT code and BoltzTraP2 26.3.1", "known_error": "In our tests on 28 metals, its plasma frequencies missed the measured ones by 13% in the median and were mostly too high, most of all in the magnets Fe and FeSn, at 1.7 and 2.6 times the measured."}, "notes": ["BoltzTraP2 interpolated the bands from 1248 irreducible k-points. The sums over the Fermi surface are at 300 K, without spin–orbit coupling, averaged over magnetic domains. The plasma frequency is Drude's, unscreened. All electrons are taken to have one mean free path λ, which isn't calculated. Correlations that make electrons heavier are left out.", "These are the figures of the magnetic order that is given, and can change much with that order.", "The remaining notes are on the crystal's structure and ground state.", "r²SCAN puts the magnetic metals Cr, Fe and Co too low in energy beside many of their compounds, so one that has been made can seem unstable, most of all where that element is among its competing phases.", "r²SCAN can give a metal moments that are too large, or that the real one lacks, and can choose the wrong order."], "caution": "The crystal's structure or ground state is in some doubt; see the notes after the results.", "values": {"plasma_frequency_eV": 2.24, "rms_fermi_velocity_1e5_m_per_s": 3.16, "resistivity_times_mean_free_path_1e-16_ohm_m2": 33.9}, "structure": {"cell": {"a": 9.067}, "sites": [["La", "8c", 0.25, 0.25, 0.25], ["Cr", "4a", 0, 0, 0], ["Ga", "24e", 0.2897, 0, 0]], "relaxed_in": "r²SCAN", "starting_structure": "a guess, made by putting other elements into a known structure and scaling its cell"}, "ground_state": {"method": "r²SCAN", "program": "dft", "energy_above_hull_meV_per_atom": 18, "magnetic_order": "antiferromagnetic"}, "notes_on_the_results": {"notes": ["On their own k-mesh, these sums have 0.40 states per eV and atom at the Fermi level.", "The remaining notes are on the crystal's structure and ground state.", "In its magnetic order, a distortion strains the crystal by up to 0.5% and shifts atoms by up to 0.02 Å, which is averaged out in the structure that is given."]}, "run_times": {"this_property": ["r²SCAN single point with band energies, 10 runs (18 atoms, 256 k-points, spin-polarised): from 37 s (bands at 32 k-points) to 2.3 min (bands at 320 k-points) on 16 vCPUs (AMD EPYC), summing to 17 min.", "BoltzTraP2, band interpolation and Boltzmann transport, 5 runs (18 atoms): from 3 s (10 bands, 32 irreducible k-points) to 15 s (12 bands, 1,248 irreducible k-points) on 4 vCPUs (AMD EPYC), summing to 31 s.", "Together these used 4.6 vCPU-hours."]}}